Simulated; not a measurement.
{"formula": "CrRh6Ir", "space_group": "P4/mmm", "property": "magnetic moments under pressure", "method": {"name": "r²SCAN, from cells of slightly less and more volume with the shape and atoms relaxed, at 0 K", "program": "dft", "known_error": "In our tests of r²SCAN on three strongly magnetic metals, the net moment's fall with pressure was within 12% of the measured one in two of them, but three times too small in YFe₂, and in 29 crystals whose d ln m/d ln V was 1 or more, another meta-GGA found no magnetic order in half, and typically differed by a factor of two in the rest."}, "notes": ["The values leave out spin–orbit coupling.", "The remaining notes are on the crystal's structure and ground state.", "r²SCAN puts the magnetic metals Cr, Fe and Co too low in energy beside many of their compounds, so one that has been made can seem unstable, most of all where that element is among its competing phases.", "r²SCAN can give a metal moments that are too large, or that the real one lacks, and can choose the wrong order."], "structure": {"cell": {"a": 5.369, "c": 3.808}, "sites": [["Cr", "1a", 0, 0, 0], ["Rh", "2f", 0, 0.5, 0], ["Rh", "4k", 0.2501, 0.2501, 0.5], ["Ir", "1c", 0.5, 0.5, 0]], "relaxed_in": "r²SCAN", "starting_structure": "a calculated one from the Alexandria database"}, "values": {"log_moment_slope_with_log_volume": 1.89, "hydrostatic_bulk_modulus_GPa": 266}, "ground_state": {"method": "r²SCAN", "program": "dft", "energy_above_hull_meV_per_atom": 24, "magnetic_order": "antiferromagnetic"}, "notes_on_the_results": {"notes": ["With 2% less and more volume (steps of 0.02 in ln V), and the shape and atoms relaxed, in the same magnetic order, the pressure changes by +5.59 and −5.04 GPa, which is a bulk modulus of 266 GPa. Each 1% of volume changes a by 0.33% and c by 0.34%.", "The integral of the spin density's size, which is 0.53 μB per atom, changes by −3.76% when squeezed and by +3.82% when stretched, so d ln m/d ln V is 1.89."]}, "run_times": {"this_property": ["r²SCAN relaxation in a fixed cell, 8 runs (16 atoms, 420 k-points, spin-polarised): from 21 s (1 step) to 1.8 min (2 steps) on 16 vCPUs, summing to 7.0 min."]}}